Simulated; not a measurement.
{"formula": "LiFeAlF6", "space_group": "P4_2nm", "property": "Bader charges", "method": {"name": "r²SCAN+U (U = 2.5 eV on Fe), with Bader's analysis of the density", "program": "our DFT code", "known_error": "In our tests on over 100 crystals, our DFT code's and VASP's mean charges of an element differed by 0.01 e in the median, and by about 0.3 e at most, in perchlorates, where our DFT code's match a calculation with all the electrons."}, "notes": ["A Bader charge is not an oxidation state: in a salt it's usually smaller, and in an alloy it also counts how the atoms share the space.", "Our own script averages the atoms' charges, and gives any maximum of the density on a bond between two like atoms of a non-metal or metalloid to those atoms.", "The remaining notes are on the crystal's structure and ground state.", "In our tests on five chlorides and bromides, the gap in r²SCAN with a U was up to 1.5 eV too narrow. We have tested no fluoride, whose gap may be several eV too narrow.", "r²SCAN+U can choose the wrong magnetic order, or give one to a crystal that really has none."], "caution": "The crystal's structure or ground state is in some doubt; see the notes after the results.", "structure": {"cell": {"a": 4.573, "c": 9.033}, "sites": [["Li", "2a", 0, 0, 0], ["Fe", "2a", 0, 0, 0.3276], ["Al", "2a", 0, 0, 0.6616], ["F", "4c", 0.1881, 0.1881, 0.8126], ["F", "4c", 0.1924, 0.1924, 0.5154], ["F", "4c", 0.2212, 0.2212, 0.1588]], "relaxed_in": "r²SCAN+U (U = 2.5 eV on Fe)", "starting_structure": "a calculated one from the Alexandria database"}, "values": {"mean_charges_e": {"Li": 0.93, "Fe": 1.62, "Al": 2.64, "F": -0.86}, "mean_basin_volumes_Å3": {"Li": 3.0, "Fe": 9.6, "Al": 3.0, "F": 13.1}}, "ground_state": {"method": "r²SCAN+U", "program": "our DFT code", "energy_above_hull_meV_per_atom": 0, "magnetic_order": "ferromagnetic", "kind_of_order_is_decided_in_this_method": false}, "notes_on_the_results": {"notes": ["The remaining notes are on the crystal's structure and ground state.", "The magnetic order is undecided, since the lowest states are too close to rank with confidence."]}, "run_times": {"this_property": ["Our DFT code, r²SCAN+U single point with Bader charges (18 atoms, 192 k-points, spin-polarised): 1.7 min on 4 vCPUs (Intel Xeon)."]}}